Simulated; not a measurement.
{"property": "capture of carriers at a defect's level", "host": "α-Al₂O₃", "formula": "Al2O3", "space_group": "R-3c", "defect": "Ge on a site of Al next to a vacancy of Al", "symbol": "Ge_Al–v_Al", "level": "(-2/-3)", "method": "Every value is calculated by DFT, and not measured, in our plane-wave PAW DFT code. Each is under its method's name: the screened hybrid HSE06; DD-r²SCAN, which is r²SCAN with a share of 1/ε∞ = 0.322 of unscreened exact exchange; the middle-range hybrid HISS; or plain r²SCAN, whose gap is too narrow. The cell has 190 sites, on r²SCAN's lattice, with one mean-value k-point and smooth cutoffs centred on 510 eV (HSE06 and HISS) and 540 eV (DD-r²SCAN and r²SCAN). Each charge's start came from a search of many sites, shapes and spins in r²SCAN and HSE06, on an earlier build. HSE06 relaxed those starts. To find two states that a downhill path joins, one charge's structure is then given the other charge and relaxed. Each method relaxed both states at those spins, and followed each along the line through the minima, with closed shells kept unpolarised. Lower electronic states were searched for at both minima's structures, and not at the other points. The points take a looser SCF tolerance than the default, which moved a test's energy by under 0.2 meV. Where the carrier leaves its orbital on the defect, the difference of the two curves is extended as a straight line. Levels have Kumagai and Oba's correction (Phys. Rev. B 89, 195205), and count from that method's own band edges. The ions beyond the cell are added, as a second vibration that a point charge displaces, to the relaxation energies, Huang–Rhys factors, light, barriers and cross-sections. Cross-sections follow Alkauskas, Yan and Van de Walle (Phys. Rev. B 90, 075202), on each method's anharmonic curves. All take HSE06's electron–phonon coupling with the bands within 26 meV of the edge, uncorrected for the cell's charge, and a point charge's Sommerfeld factor at HSE06's harmonic mean mass. That analysis is by our own code. There is no spin–orbit coupling, dispersion term, vibrational entropy or narrowing of the gap by vibrations.", "lab_check": {"result": "This kind missed most of the marks that were set before it was compared with measurements. Only its levels passed. The figures are HSE06's, mostly for Si, Ge and GaN, and no gate oxide or silicon nitride was checked.", "levels": "Passed in HSE06 and DD-r²SCAN, and missed in the other two. 55 of 57 were found, and missed by 0.13 eV on average (10% of the gap), and by up to 0.67. DD-r²SCAN's missed by 0.13, HISS's by 0.18 and r²SCAN's by 0.28. Differences within a host missed by 0.14 eV, which is 90% of their mean size, though those over 0.2 eV had the right sign in 93% of pairs. The only three in oxides (Ga₂O₃ and ZnO) were all about 0.4 eV too shallow (34 to 71% of their depth). HSE06's gaps of GaN and AlN are 8% too narrow, and the other hybrids' 5 to 16% too wide. Oxides' gaps may be further off.", "relaxation_energies": "Missed. 20 were too large by 0.17 eV on average (53% of the measured mean), as an offset and not a factor, and the other hybrids' were larger still. In GaN about 0.07 eV of that comes from how the measured ones are defined. Changes within a host were good to 28%, and those over 0.1 eV had the right sign in 96% of pairs. Ten phonon energies were 37% too low, largely as they leave out the ions beyond the cell.", "light": "Missed. All 16 energies were too low, by 0.45 eV on average (17%; DD-r²SCAN's missed by 12% and HISS's by 11%) and by up to 1.3 in ZnO, though changes over 0.2 eV within a host all had the right sign. Ten widths in GaN were within 11% on average, but their order was unreliable.", "cross_sections": "Missed badly. 30 of 44 got a value. The 16 that release under three times their relaxation energy were off by a median factor of 10, and by up to 10⁵. The other 14 were off by a median factor of about 6,000, and by up to 10¹⁰ or more, nearly all too low, as were all 7 at attractive centres.", "barriers": "Missed. The cross-sections' own had a value for only 11, which missed by 0.02 eV on average, or as much as their size. Of the 16 classical barriers on the curves, 8 were under 0.1 eV, and the rest were 0.12 to 2.3 eV. So a high barrier or a small cross-section here doesn't show that the real capture is slow."}, "known_error": "A random sample, of 69 levels of 25 defects, was repeated in HSE06 in a cell about twice as large, at one k-point. In gaps over 2 eV the levels moved by 0.3% of the gap on average, the relaxation energies by 1.5% of their mean and the barriers by 5% of theirs. In narrower gaps those were 1.3%, 7% and 27%, the last mostly in a few cases. Cross-sections typically moved under twofold, but at worst by over 10⁵ (in Ge). By the later, fuller set of those repeats, about one in nine distances between the minima, and one in seven Huang–Rhys factors, moved by 10% or more. Searching 26 crossings in all coordinates changed their barriers by about 20% of their mean, and lowered 5 by over 0.1 eV. In a small cell, VASP's HSE06 repeated 172 sums of the two relaxation energies to 0.3% of their mean in the wider gaps, and to 0.5% in the narrower. In one more it ended in another electronic state, and was 55% higher. A barrier that rests on an extended curve is rough. Searching 61 defects again, with three times the random moves, found a lower state at 7 of their 183 stable charges (4%).", "definitions": "Q is the mass-weighted distance along the straight line from the higher charge's minimum (x = 0) to the lower's (x = 1). A charge's relaxation energy is its energy at the other's structure above its own minimum. Its phonon energy is from the cell's curvature along Q about that minimum, and its Huang–Rhys factor counts the phonons in its relaxation. A barrier on the curves is the least classical energy at which the two states meet, with the carrier at its band's edge. Tunnelling or a crossing off the line can make a real activation energy far lower, and a repulsive centre's field adds to it. Marcus's is (released − λ)²/4λ, for the mean relaxation energy λ, where the two are within twofold. A capture is inverted if it releases more than the final charge's relaxation energy. Light's energies are vertical ones, between the level and that band's edge. They're given where they lie in the gap and both charges keep the carrier on the defect, and don't show that it glows. A width is at half height, for a Gaussian. It takes one vibration along the line for all those in the cell, and so is narrower than they would give wherever soft and stiff ones both take part. A cross-section is for direct capture by many phonons alone, into one final structure, and is the coefficient over √(3kT/m), with the density-of-states mass. It leaves out capture through excited or hydrogen-like states, other vibrations, Auger capture and light, so a real one can be far larger. The carrier is taken to be in its band, though many oxides trap holes by themselves. A host's atom between the sites, with an empty site beside it, has sometimes just swung aside by about 1 Å, with its bonds whole. A small v is a vacancy.", "notes_with_values_in_HSE06_unless_they_name_another_method": ["Some of these results are doubtful; see the notes after them."], "band_gap_eV": {"HSE06": 8.11, "DD-r²SCAN": 10.15, "HISS": 9.45, "r²SCAN": 7.15}, "level_above_valence_band_eV": {"HSE06": 6.72, "DD-r²SCAN": 7.89, "HISS": 7.49, "r²SCAN": 5.88}, "distance_between_the_minima_u½Å": {"HSE06": 2.17, "DD-r²SCAN": 2.42, "HISS": 2.32, "r²SCAN": 2.19}, "longest_move_of_an_atom_Å": {"HSE06": 0.2, "DD-r²SCAN": 0.23, "HISS": 0.22, "r²SCAN": 0.2}, "part_of_each_relaxation_energy_from_ions_beyond_the_cell_eV": 0.39, "states": [{"charge": -2, "net_spin_μB": 0, "structure_in_HSE06": "One Al lies between the sites, with 6 O at 1.90 to 1.96 Å. One Ge lies on a 6-fold site of Al, with 6 O at 1.76 to 2.07 Å. A 6-fold site of Al is empty, 1.94 Å from the Al and 2.64 Å from the Ge. A 6-fold site of Al is empty, 1.91 Å from the Al and 5.04 Å from the Ge. The two empty sites are 3.85 Å apart. Those two atoms are 3.56 Å apart.", "relaxation_energy_eV": {"HSE06": 2.05, "DD-r²SCAN": 2.31, "HISS": 2.27, "r²SCAN": 1.99}, "phonon_energy_meV": {"HSE06": 60, "DD-r²SCAN": 59, "HISS": 60, "r²SCAN": 58}, "Huang_Rhys_factor": {"HSE06": 31.0, "DD-r²SCAN": 36.0, "HISS": 35.0, "r²SCAN": 31.0}}, {"charge": -3, "net_spin_μB": 1, "structure_in_HSE06": "One Al lies between the sites, with 6 O at 1.89 to 1.93 Å. One Ge lies on a 6-fold site of Al, with 5 O at 1.77 to 2.15 Å. A 6-fold site of Al is empty, 1.97 Å from the Al and 2.53 Å from the Ge. A 6-fold site of Al is empty, 1.87 Å from the Al and 5.04 Å from the Ge. The two empty sites are 3.85 Å apart. Those two atoms are 3.53 Å apart.", "relaxation_is_a_rough_one_from_an_extended_curve_in": "r²SCAN", "relaxation_energy_eV": {"HSE06": 2.06, "DD-r²SCAN": 2.36, "HISS": 2.35, "r²SCAN": 2.03}, "phonon_energy_meV": {"HSE06": 54, "DD-r²SCAN": 52, "HISS": 54, "r²SCAN": 53}, "Huang_Rhys_factor": {"HSE06": 35.0, "DD-r²SCAN": 42.0, "HISS": 40.0, "r²SCAN": 35.0}}], "electron_capture": {"reaction": "Ge_Al–v_Al(-2) + e⁻ → Ge_Al–v_Al(-3)", "centre": "repulsive", "energy_released_eV": {"HSE06": 1.39, "DD-r²SCAN": 2.26, "HISS": 1.96, "r²SCAN": 1.27}, "barrier_rests_on_an_extended_curve_in": "r²SCAN", "barrier_on_the_curves_eV": {"HSE06": 0.06, "DD-r²SCAN": 0.0, "HISS": 0.02, "r²SCAN": 0.08}, "Marcus's_barrier_eV": {"HSE06": 0.05, "DD-r²SCAN": 0.0, "HISS": 0.01, "r²SCAN": 0.07}, "absorbed_light_that_frees_the_carrier_eV": {"HSE06": 3.44, "DD-r²SCAN": 4.57, "HISS": 4.23, "r²SCAN": 3.26}, "direct_multiphonon_cross_section_at_300_K_cm²": {"HSE06": 3.4e-18, "DD-r²SCAN": 2.6e-17, "HISS": 1.3e-17, "r²SCAN": 2.1e-18}, "its_range_among_the_hybrids_in_decades": 0.9, "in_HSE06": {"coupling_eV_per_u½Å": 0.15, "coupling_taken_at": "Ge_Al–v_Al(-3)", "Sommerfeld_factor_at_300_K": 0.00023, "coefficient_at_300_K_cm³_per_s": 6.3e-11, "cross_section_cm²": {"150 K": 2.2e-19, "450 K": 1.3e-17}, "its_activation_energy_near_300_K_eV": 0.09}}, "hole_capture": {"reaction": "Ge_Al–v_Al(-3) + h⁺ → Ge_Al–v_Al(-2)", "centre": "attractive", "energy_released_eV": {"HSE06": 6.72, "DD-r²SCAN": 7.89, "HISS": 7.49, "r²SCAN": 5.88}, "barrier_on_the_curves_eV": {"HSE06": "over 2.5", "DD-r²SCAN": "over 2.5", "HISS": "over 2.5", "r²SCAN": "over 2.5"}, "Marcus's_barrier_eV": {"HSE06": "over 2.5", "DD-r²SCAN": "over 2.5", "HISS": "over 2.5", "r²SCAN": 1.86}, "emitted_light_eV": {"HSE06": 4.67, "DD-r²SCAN": 5.58, "HISS": 5.22, "r²SCAN": 3.89}, "its_width_at_0_K_eV": {"HSE06": 0.81, "DD-r²SCAN": 0.83, "HISS": 0.84, "r²SCAN": 0.79}, "doubts_on_the_cross_section": "In HSE06 the capture releases over three times its relaxation energy, where one vibration gives far too little, and other routes usually take over. An attractive centre often captures much faster through its hydrogen-like states.", "direct_multiphonon_cross_section_at_300_K_cm²": {"HSE06": "under 1e-24", "DD-r²SCAN": "under 1e-24", "HISS": "under 1e-24", "r²SCAN": "under 1e-24"}, "in_HSE06": {"coupling_eV_per_u½Å": 0.0044, "coupling_taken_at": "Ge_Al–v_Al(-2)", "Sommerfeld_factor_at_300_K": 46.0}}, "agreement_between_methods": {"the_level_lies": {"in the gap's upper half": "HSE06, DD-r²SCAN, HISS and r²SCAN"}, "the_lower_barrier_on_the_curves_is": {"the electron's": "HSE06, DD-r²SCAN, HISS and r²SCAN"}, "the_electron's_capture_is": {"not inverted": "HSE06, DD-r²SCAN, HISS and r²SCAN"}, "the_hole's_capture_is": {"inverted": "HSE06, DD-r²SCAN, HISS and r²SCAN"}, "range_of_λ_among_the_hybrids_as_percent_of_its_mean": 13}, "atoms_in_HSE06": {"orbital_that_takes_the_carrier": "By Löwdin's projections at x = 0.5 and one k-point, which can make like atoms differ, it has 47% on Ge1 (mostly s), 10% on O2 (mostly p), 7% on O10 (mostly p), 7% on O1 (mostly p), 6% on O8 (mostly p) and 6% on O11 (mostly p), and 2% on the half of the atoms that is furthest from the defect.", "bonds_and_near_distances_that_change_most_Å_from_-2_to_-3": ["O11–Ge1 2.071 → 2.360", "O10–Ge1 1.928 → 2.149", "O2–Ge1 1.860 → 2.067", "O2–Al3 2.051 → 1.901", "O8–O1 2.808 → 2.953", "O10–Al2 2.031 → 1.895", "O9–Ge1 1.927 → 2.044", "O13–O1 2.669 → 2.562", "O6–O8 2.882 → 2.818"], "shortest_distances_between_a_vacancy's_neighbours_Å": ["O–O 2.67 → 2.56 (2.53 in the perfect crystal)", "O–O 2.67 → 2.67 (2.53 in the perfect crystal)", "O–O 2.66 → 2.68 (2.53 in the perfect crystal)", "O–O 2.67 → 2.67 (2.53 in the perfect crystal)", "O–O 2.67 → 2.68 (2.53 in the perfect crystal)", "O–O 2.68 → 2.67 (2.53 in the perfect crystal)"], "columns": "atom | place at x = 0, in Å from the defect's middle | move to x = 1, in Å | moments at x = 0 and 1, in μB | Bader charges likewise", "nearest_atoms": ["Ge1 | 1.69 -0.99 -1.80 | -0.12 0.05 -0.07 | 0.00 0.39 | 2.59 1.96", "Al1 | -0.58 0.33 0.61 | 0.01 0.00 0.04 | 0.00 0.00 | 2.58 2.58", "O1 | 0.21 -1.02 -2.75 | -0.16 -0.01 -0.02 | 0.00 0.09 | -1.52 -1.53", "O2 | 2.71 0.33 -2.61 | 0.12 0.15 -0.07 | 0.00 0.14 | -1.57 -1.62", "O3 | -2.21 0.45 1.56 | 0.00 0.00 0.01 | 0.00 0.00 | -1.72 -1.73", "O4 | 0.38 1.69 1.54 | -0.01 0.03 0.04 | 0.00 0.01 | -1.72 -1.72", "O5 | -1.48 -1.04 -0.37 | 0.00 0.00 0.01 | 0.00 0.00 | -1.72 -1.72", "O6 | -1.28 1.81 -0.37 | 0.00 0.00 0.01 | 0.00 0.00 | -1.72 -1.72", "O7 | 0.17 -1.16 1.56 | 0.01 -0.01 0.02 | 0.00 0.00 | -1.72 -1.72", "O8 | 1.11 0.20 -0.39 | -0.04 0.05 0.07 | 0.00 0.07 | -1.61 -1.63", "O9 | 1.11 -2.32 -0.53 | -0.01 -0.04 0.05 | 0.00 0.06 | -1.61 -1.63", "O10 | 2.55 -2.50 -2.63 | 0.03 -0.15 -0.06 | 0.00 0.09 | -1.60 -1.64", "O11 | 3.28 -1.04 -0.48 | 0.10 0.03 0.12 | 0.00 0.06 | -1.64 -1.68", "O12 | 0.23 1.65 -2.77 | 0.01 -0.01 0.00 | 0.00 0.00 | -1.71 -1.71", "O13 | -2.09 0.34 -2.77 | -0.02 0.02 -0.01 | 0.00 0.00 | -1.71 -1.71", "Al2 | 1.81 -3.81 -4.01 | 0.02 -0.01 0.01 | 0.00 0.00 | 2.58 2.58", "Al3 | 4.22 0.33 -4.00 | -0.01 0.03 0.02 | 0.00 0.01 | 2.58 2.58"]}, "curves_in_HSE06": {"columns": "x | Q in u½Å | the cell's energy in eV above its own minimum, of Ge_Al–v_Al(-2) | of Ge_Al–v_Al(-3). Brackets mark a point that the curve leaves out, as one charge's electrons are changing their state there or before it, and a dash one that wasn't obtained.", "points": ["-1.02 | -2.21 | 2.630 | –", "-0.77 | -1.68 | 1.425 | –", "-0.53 | -1.14 | 0.622 | (2.998)", "-0.28 | -0.60 | 0.160 | (2.404)", "0.00 | 0.00 | 0.000 | 1.663", "0.25 | 0.54 | 0.119 | 0.955", "0.50 | 1.09 | 0.452 | 0.422", "0.75 | 1.63 | 0.972 | 0.104", "1.00 | 2.17 | 1.654 | 0.000", "1.29 | 2.80 | 2.620 | 0.134", "1.62 | 3.51 | 3.912 | 0.591", "1.96 | 4.24 | 5.458 | 1.391", "2.32 | 5.04 | 7.309 | 2.591"]}, "host_crystal": {"primitive_cell_Å": ["-4.7596 0.0000 0.0000", "2.3798 -4.1219 0.0000", "-2.3798 1.3740 4.3321"], "supercell_matrix": [[-2, -3, -1], [0, 2, -1], [3, 0, -1]], "nearest_image_Å": 12.7, "means_over_directions_in_r²SCAN": {"optical_permittivity": 3.1, "static_permittivity": 10.1, "mean_longitudinal_optical_phonon_meV": 108}, "masses_of_one_band_and_valley_in_HSE06": {"electron": {"density_of_states": 0.38, "harmonic_mean": 0.38}, "hole": {"density_of_states": 2.1, "harmonic_mean": 0.9}}}, "notes_on_the_results": {"notes_with_values_in_HSE06_unless_they_name_another_method": ["This Ge_Al–v_Al(-2) lies 0.39 eV above the lowest that was found at that charge, and so is metastable. The level between the two charges' lowest states is at 7.11 eV from the valence band's edge.", "Ge_Al–v_Al(-3) is never the lowest charge (a negative U), by at least 0.44 eV: -2 and -4 are equal at 6.67 eV from the valence band's edge."]}, "run_times": ["HSE06 relaxation and search for lower electronic states in our DFT code, 4 runs (189 atoms): 21 to 25 s each on one H100.", "HSE06 in our DFT code: both charges' relaxations, the points of both curves, and the searches for lower electronic states (189 atoms): 140 s on one H100.", "HSE06 relaxation of the perfect supercell, and band edges in the primitive cell, in our DFT code (190 atoms): 22 s on one H200.", "HSE06 electron–phonon couplings with the band edges in our DFT code (189 atoms): 103 s on one H100.", "DD-r²SCAN in our DFT code: both charges' relaxations, the points of both curves, and the searches for lower electronic states (189 atoms): 161 s on one H100.", "DD-r²SCAN relaxation of the perfect supercell, and band edges in the primitive cell, in our DFT code (190 atoms): 14 s on one H200.", "HISS in our DFT code: both charges' relaxations, the points of both curves, and the searches for lower electronic states (189 atoms): 185 s on one H100.", "HISS relaxation of the perfect supercell, and band edges in the primitive cell, in our DFT code (190 atoms): 28 s on one H200.", "r²SCAN in our DFT code: both charges' relaxations, the points of both curves, and the searches for lower electronic states (189 atoms): 560 s on 32 vCPUs (Intel Xeon 6975P-C).", "r²SCAN relaxation of the perfect supercell, and band edges in the primitive cell, in our DFT code (190 atoms): 12 s on 32 vCPUs (AMD EPYC)."]}